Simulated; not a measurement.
{"formula": "Ba3UZrS6", "space_group": "R-3c", "property": "band gap", "method": {"name": "HSE06, without phonons or spin–orbit coupling", "program": "dft", "known_error": "We have no test on such magnets, and in our tests on four magnetic dioxides of actinides HSE06 missed the measured gap by 0.3 eV on average."}, "notes": ["The least direct gap is taken within one spin.", "Whether the gap is direct is judged in the zone of the magnetic cell, which is twice as large as the crystal's primitive cell and folds its bands.", "Spin–orbit coupling, which is left out, splits a partly filled f shell, and may change this gap markedly.", "The remaining notes are on the crystal's structure and ground state.", "A partly filled 5f shell has several states in r²SCAN, and a calculation can end in one that is up to 0.1 eV per atom above the lowest, with another gap and another ranking of the magnetic orders.", "The ground state's moments on uranium are the spins alone, without the orbital moments that spin–orbit coupling brings. The real moments on uranium, and their order, may be quite different, or they may vanish.", "r²SCAN puts the filled 5f levels of uranium too high and the empty ones too low, so the real gap may be much wider than r²SCAN's.", "r²SCAN+rVV10 can choose the wrong magnetic order, or give one to a crystal that really has none."], "caution": "The crystal's structure or ground state is in some doubt; see the notes after the results.", "values": {"band_gap_eV": 0.61, "gap_type": "indirect", "least_direct_gap_eV": 0.8, "band_gap_with_spin_orbit_eV": null}, "structure": {"cell": {"a": 12.205, "c": 13.667}, "sites": [["Ba", "18e", 0.3745, 0, 0.25], ["U", "6a", 0, 0, 0.25], ["Zr", "6b", 0, 0, 0], ["S", "36f", 0.0252, 0.1828, 0.387]], "relaxed_in": "r²SCAN+rVV10", "starting_structure": "a guess, made by putting other elements into another crystal's structure, and relaxing or resizing it with learned potentials"}, "ground_state": {"method": "r²SCAN+rVV10", "program": "dft", "energy_above_hull_meV_per_atom": 0, "band_gap_eV": 0.27, "band_gap_with_spin_orbit_eV": 0.26, "magnetic_order": "ferrimagnetic", "kind_of_order_is_decided_in_this_method": false}, "notes_on_the_results": {"notes": ["Both edges belong to the spin of the negative moments.", "HSE06 with spin–orbit coupling isn't set up here for magnets. The change that the coupling makes in r²SCAN+rVV10 would leave a gap of 0.60 eV, but what it does to this partly filled shell there needn't hold in HSE06.", "The remaining notes are on the crystal's structure and ground state.", "The magnetic order is undecided, since the states that were compared may fill their orbitals differently. Its opposed U moments are equal, as in an antiferromagnet, and it counts as ferrimagnetic only because the cell that was calculated lacks the symmetry that relates their sites in the structure that is given.", "In its magnetic order, a distortion shifts atoms by up to 0.02 Å, which is averaged out in the structure that is given.", "The ground state's band edges weren't searched for again with spin–orbit coupling, so its gap with that may be too wide."]}, "run_times": {"this_property": ["HSE06 single point with band energies, 3 runs (44 atoms, 4 k-points, spin-polarised): from 30 min (bands at 5 k-points) to 35 min (bands at 8 k-points) on 32 vCPUs, summing to 98 min.", "PBEsol+U single point, with its SCF unconverged, 2 runs (44 atoms, 4 k-points, spin-polarised): 12 to 22 min each on 4 vCPUs (Intel Xeon).", "PBEsol+U single point (44 atoms, 4 k-points, spin-polarised): 3.4 min on 16 vCPUs (AMD EPYC).", "PBEsol+U single point (44 atoms, 4 k-points, spin-polarised): 94 s on 4 vCPUs (Intel Xeon).", "PBEsol+U search for the lowest filling of the orbitals (44 atoms, 4 k-points, spin-polarised, light settings): 1.9 min on 16 vCPUs (AMD EPYC).", "Together these used 56 vCPU-hours."]}}